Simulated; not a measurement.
{"formula": "CdVO3Cl", "space_group": "Pnma", "property": "lattice thermal conductivity", "of": {"temperature_K": 300}, "method": {"name": "the phonons' Boltzmann equation with three-phonon, four-phonon and isotope scattering, and wave-like tunnelling between branches, on forces from r²SCAN", "program": "The DFT code, phono3py 4.13 and FourPhonon 1.3, with our own scripts for the force constants", "known_error": "In our test of r²SCAN near 300 K on 7 crystals with such strongly damped phonons, it was typically a factor of 1.4 from the measured value, and mostly too low."}, "notes": ["The crystal is taken as perfectly ordered, and any mixing of its elements on one kind of site, as in a solid solution, would usually lower the conductivity, and greatly if their masses differ widely.", "The conductivity is a mean over directions, for the perfect lattice as it is at 0 K, whether or not that survives to this temperature.", "The force constants were fitted to the forces in 58 randomly displaced supercells, with Born charges found by perturbation theory with r²SCAN.", "The strongest bonds set the cubic forces' share, which says little of a loosely held atom.", "The carriers' medians are weighted by the heat that each mode carries, and that of the free path needn't be the product of the other two. These medians follow whichever modes still carry the heat, so more scattering can raise them.", "The carriers' speed along a direction is only its part that way, and the figures that name no direction are of the mean.", "Branches are counted from the lowest at each wavevector.", "The phonons' mesh has 273 wavevectors, and a listed mode's share of the heat is that of all its equivalent wavevectors together. The modes nearest Γ also stand for the longer waves that the mesh misses, so their shares, and those of the lowest frequencies, depend on the mesh. The four-phonon rates are sampled at random, so the lifetime and share of a mode that is scattered mostly that way can be far off.", "Tunnelling between branches is in the conductivity, and is left out of the shares of the heat and of the medians.", "Wavevectors q are in the reciprocal axes of the conventional cell.", "The remaining notes are on the crystal's structure and ground state.", "In our tests on thirteen oxides of pentavalent V, the gap in r²SCAN was from 13% narrower than the measured one to 30% wider, and more often wider."], "caution": "Some of these results are doubtful; see the notes after them.", "structure": {"cell": {"a": 15.822, "b": 3.643, "c": 6.864}, "sites": [["Cd", "4c", 0.1676, 0.25, 0.0769], ["V", "4c", 0.4962, 0.25, 0.8181], ["O", "4c", 0.0088, 0.25, 0.3953], ["O", "4c", 0.0786, 0.25, 0.822], ["O", "4c", 0.4074, 0.25, 0.6819], ["Cl", "4c", 0.2307, 0.25, 0.4401]], "relaxed_in": "r²SCAN", "starting_structure": "a calculated one from the Materials Project"}, "values": {"conductivity_W_per_m_K": 1.9, "conductivity_by_axis_W_per_m_K": {"a": 0.81, "b": 3.5, "c": 1.4}, "isotopically_pure_conductivity_W_per_m_K": 1.9, "conductivity_in_100_nm_grains_W_per_m_K": 1.7, "conductivity_by_axis_within_one_100_nm_grain_W_per_m_K": {"a": 0.68, "b": 3.2, "c": 1.2}, "frequency_below_which_heat_is_carried_in_100_nm_grains_cm-1": {"50%": 85, "90%": 528}, "percent_of_heat_by_the_lowest_three_branches_in_100_nm_grains": 31, "lattice_thermal_diffusivity_mm2_per_s": 0.96, "isochoric_heat_capacity_MJ_per_m3_K": 1.99, "heat_carriers": {"median_free_path_nm": 3.4, "median_speed_km_per_s": 2.2, "median_lifetime_ps": 2.4, "percent_of_heat_capacity_that_carries_half_the_heat": 3.6}, "heat_carriers_along_the_best_direction": {"median_speed_km_per_s": 2.2, "median_lifetime_ps": 0.91, "percent_of_heat_capacity_that_carries_half_the_heat": 4.0}, "heat_carriers_along_the_worst_direction": {"median_speed_km_per_s": 1.7, "median_lifetime_ps": 9.3, "percent_of_heat_capacity_that_carries_half_the_heat": 0.18}, "frequency_below_which_heat_is_carried_cm-1": {"50%": 61, "90%": 512}, "percent_of_heat_by_frequency_cm-1": {"0 to 100": 58, "100 to 200": 13, "200 to 300": 9, "300 to 400": 9, "400 to 500": 1, "500 to 600": 5, "600 to 700": 4, "over 700": 2}, "percent_of_heat_by_branch": {"1": 15, "2": 15, "3": 9, "4": 4, "5": 6, "6": 4, "7 to 72": 48}, "modes_that_carry_the_most_heat": [{"branch": 2, "at": "q = (0, 0, 1/7)", "equivalent_wavevectors": 2, "frequency_cm-1": 18, "speed_km_per_s": 2.5, "lifetime_ps": 44, "percent_of_heat": 2.5}, {"branch": 2, "at": "q = (0, 1/13, 0)", "equivalent_wavevectors": 2, "frequency_cm-1": 18, "speed_km_per_s": 2.8, "lifetime_ps": 32, "percent_of_heat": 2.4}, {"branch": 1, "at": "q = (1/3, 0, 0)", "equivalent_wavevectors": 2, "frequency_cm-1": 15, "speed_km_per_s": 2.0, "lifetime_ps": 46, "percent_of_heat": 1.9}, {"branch": 1, "at": "q = (1/3, 1/13, 1/7)", "equivalent_wavevectors": 8, "frequency_cm-1": 22, "speed_km_per_s": 2.0, "lifetime_ps": 16, "percent_of_heat": 1.8}, {"branch": 1, "at": "q = (0, 1/13, 0)", "equivalent_wavevectors": 2, "frequency_cm-1": 15, "speed_km_per_s": 2.2, "lifetime_ps": 38, "percent_of_heat": 1.7}, {"branch": 3, "at": "q = (0, 1/13, 0)", "equivalent_wavevectors": 2, "frequency_cm-1": 40, "speed_km_per_s": 4.7, "lifetime_ps": 7.7, "percent_of_heat": 1.6}, {"branch": 5, "at": "q = (1/3, 1/13, 0)", "equivalent_wavevectors": 4, "frequency_cm-1": 45, "speed_km_per_s": 4.2, "lifetime_ps": 5.5, "percent_of_heat": 1.6}, {"branch": 5, "at": "q = (1/3, 1/13, 1/7)", "equivalent_wavevectors": 8, "frequency_cm-1": 51, "speed_km_per_s": 3.4, "lifetime_ps": 4.7, "percent_of_heat": 1.6}], "heat_capacity_weighted_anharmonic_linewidth_percent_of_frequency": 4.6, "cubic_forces_at_classical_thermal_displacements_percent_of_harmonic": 16, "four_phonon_percent_of_heat_carrying_phonons_scattering": 17, "tunnelling_percent_of_conductivity": 20}, "ground_state": {"method": "r²SCAN", "program": "dft", "energy_above_hull_meV_per_atom": 4, "magnetic_order": "none"}, "notes_on_the_results": {"notes": ["The conductivity would be 21% higher without four-phonon scattering, and 1% lower in the relaxation-time approximation.", "Our own correction for the longest sound waves, which phono3py's mesh samples poorly, gives 9% of the conductivity.", "The grains' walls are taken to scatter every phonon. The conductivity in grains includes 0.38 W/(m K) of tunnelling, which was calculated again with the walls' scattering added to the modes' widths. The values by axis within one grain include tunnelling.", "Tunnelling isn't calculated again for the mean values without four-phonon scattering and with one isotope of each element, but is held at 0.38 W/(m K).", "By the fitted force constants, the lowest optical mode at Γ is 34 cm⁻¹, moving the atoms mostly along b, with 43% of its kinetic energy on Cd, 28% on V and 24% on O; and the lowest mode of the waves that double the cell, at q = (1/2, 0, 0), is 21 cm⁻¹, moving the atoms mostly along b, with 45% of its kinetic energy on Cd, 22% on V, 20% on O and 12% on Cl. Under 40 cm⁻¹ the fit can be off by tens of cm⁻¹, and can hide a weak instability. A mode can be low because its atoms are heavy, so these shares needn't show which atom is held most loosely.", "At 300 K its phonons are strongly damped. Heat then also shifts their frequencies, which is left out, and can change the value by a third or more.", "A separate calculation of its harmonic spectrum, by frozen waves, found no imaginary mode at its own wavevectors."]}, "run_times": {"this_property": ["Drawing of randomly displaced supercells: 2 s on 4 vCPUs (AMD EPYC).", "r²SCAN single point, 62 runs: from 8 s (96 atoms, 2 k-points) to 32 s (96 atoms, 4 k-points) on 16 vCPUs, summing to 18 min.", "r²SCAN DFPT permittivity and Born charges with their ground state (24 atoms, 30 k-points, further k-points of its own for the field's response): 19 s on 16 vCPUs (AMD EPYC).", "phono3py and FourPhonon, phonon Boltzmann transport with three-phonon scattering and randomly sampled four-phonon processes, after a fit of force constants to given forces (24 atoms, 273 three-phonon q-points): 5.4 min on 16 vCPUs (AMD EPYC).", "Together these used 6.4 vCPU-hours."]}}